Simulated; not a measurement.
{"formula": "BaCaTe4", "space_group": "P4/nbm", "property": "Seebeck coefficient against doping and temperature", "of": {"carriers": "holes"}, "method": {"name": "Boltzmann equation at a constant relaxation time, on HSE06's bands with spin–orbit coupling, as our own script fitted them to its levels and r²SCAN's", "program": "The DFT code and BoltzTraP2 26.3.1", "known_error": "In our tests on 16 doped crystals with gaps under 1 eV in r²SCAN, it missed 66 measured coefficients by 20 μV/K in the median, and nine in ten by under 70. Our checks add no k-points between the lines that a note describes, so a value can occasionally be off by several times what they show, above all where many bands cross near an edge, as in a supercell."}, "notes": ["Each mass is that of one parabolic band with as many holes and the same conductivity or Seebeck coefficient. Those are of the holes alone, and count the undoped crystal's own among them.", "The values without an axis are for grains of all orientations side by side.", "While one sign of carrier conducts, the coefficient depends on how the relaxation time changes with energy, and not on its length. The second set of values has scattering in proportion to the density of states, which in doped crystals missed measurements by more, nearly always falling short, and sometimes had the wrong sign.", "The highest power factor is sought among the dopings of 10¹⁷ to 10²¹ per cm³ that give the coefficient the carriers' own sign, and leave the Fermi level within 0.5 eV of the gap.", "Doping only moves the Fermi level in the static crystal's bands, which is crude at 10²¹ per cm³. Phonon drag and polarons are left out, and whether the crystal can be so doped or so heated isn't calculated."], "caution": "Some of these results are doubtful; see the notes after them.", "values": {"net_doping_per_cm3": [1e+18, 1e+19, 1e+20, 1e+21], "seebeck_coefficient_microvolt_per_K": {"300 K": [397, 208, 70, null], "600 K": [490, 297, 125, null], "900 K": [235, 340, 166, null]}, "seebeck_coefficient_with_scattering_by_density_of_states_microvolt_per_K": {"300 K": [347, 161, 37, null], "600 K": [436, 243, 85, null], "900 K": [427, 294, 120, null]}, "seebeck_coefficient_by_axis_microvolt_per_K": {"a": {"300 K": [398, 208, 72, null], "600 K": [492, 299, 127, null], "900 K": [236, 343, 168, null]}, "c": {"300 K": [387, 197, 40, null], "600 K": [458, 263, 75, null], "900 K": [226, 292, 106, null]}}, "conductivity_over_relaxation_time_1e18_per_ohm_m_s": {"300 K": [0.077, 0.76, 6.9, null], "600 K": [0.072, 0.71, 6.6, null], "900 K": [0.13, 0.67, 6.3, null]}, "conductivity_over_relaxation_time_by_axis_1e18_per_ohm_m_s": {"a": {"300 K": [0.11, 1.1, 9.7, null], "600 K": [0.1, 1.0, 9.4, null], "900 K": [0.19, 0.96, 9.0, null]}, "c": {"300 K": [0.017, 0.16, 1.1, null], "600 K": [0.013, 0.13, 0.93, null], "900 K": [0.02, 0.1, 0.75, null]}}, "undoped_seebeck_coefficient_microvolt_per_K": {"600 K": 35, "900 K": 11}, "undoped_seebeck_coefficient_with_scattering_by_density_of_states_microvolt_per_K": {"600 K": 631, "900 K": 432}, "undoped_seebeck_coefficient_by_axis_microvolt_per_K": {"a": {"600 K": 30, "900 K": 10}, "c": {"600 K": null, "900 K": null}}, "undoped_conductivity_over_relaxation_time_1e18_per_ohm_m_s": {"600 K": 0.0045, "900 K": 0.11}, "undoped_conductivity_over_relaxation_time_by_axis_1e18_per_ohm_m_s": {"a": {"600 K": 0.0063, "900 K": 0.16}, "c": {"600 K": 0.00077, "900 K": 0.016}}, "undoped_carriers_of_each_sign_per_cm3": {"600 K": 3.6e+16, "900 K": 9.8e+17}, "fermi_level_below_the_valence_band_top_eV": {"300 K": [-0.05, 0.02, 0.15, null], "600 K": [-0.17, -0.04, 0.13, null], "900 K": [-0.26, -0.12, 0.1, null]}, "conductivity_mass_in_electron_masses": {"300 K": [0.37, 0.37, 0.41, null], "600 K": [0.39, 0.4, 0.43, null], "900 K": [0.42, 0.42, 0.45, null]}, "seebeck_mass_in_electron_masses": {"300 K": [0.47, 0.48, 0.52, null], "600 K": [0.49, 0.5, 0.51, null], "900 K": [0.5, 0.5, 0.51, null]}, "highest_power_factor_over_relaxation_time_1e10_W_per_m_K2_s": {"300 K": 3.8, "600 K": 10, "900 K": 17}, "doping_at_that_power_factor_per_cm3": {"300 K": 3e+19, "600 K": 8e+19, "900 K": 1e+20}, "seebeck_coefficient_at_that_power_factor_microvolt_per_K": {"300 K": 128, "600 K": 140, "900 K": 149}, "gap_of_these_bands_eV": 0.8}, "structure": {"origin_choice": 2, "cell": {"a": 7.005, "c": 8.461}, "sites": [["Ba", "2a", 0.25, 0.25, 0], ["Ca", "2b", 0.25, 0.25, 0.5], ["Te", "8m", 0.1091, 0.8909, 0.2734]], "relaxed_in": "r²SCAN+rVV10", "starting_structure": "a calculated one from the Alexandria database"}, "ground_state": {"method": "r²SCAN+rVV10", "program": "dft", "energy_above_hull_meV_per_atom": 34, "magnetic_order": "none"}, "notes_on_the_results": {"notes": ["The bands are r²SCAN's, corrected by a fit to HSE06's own levels at 34 k-points. Near the edges the fit misses a point that is left out of it by about 4 meV, on average.", "The bands have a gap of 0.80 eV, against a gap of 0.46 eV in r²SCAN with spin–orbit coupling. HSE06 was made self-consistent on a thin k-mesh, which can widen a narrow gap by about 0.05 eV.", "Within 0.3 eV of their top, the valence bands have maxima at Γ (one valley).", "The sums count the calculated bands' states within 1.2 eV of the band edges, with BoltzTraP2's limit on the Fermi function's argument (fd._FD_XMAX) set to 60. For the second set, our script finds the mean squared velocity at each energy in bins of 0.005 meV, on up to eight randomly shifted k-meshes.", "BoltzTraP2 interpolated the bands from 533 k-points that symmetry leaves distinct, and misses further points near the edges by about 2 meV. The crystal's lattice planes lie up to 8.5 Å apart, so each k-point near a band edge was put on a line of 12 across the zone, at right angles to those planes. As a check, the sums were repeated with lines of half as many, and with a Fourier series that is smoother from one line to the next, each time with other random shifts. That changes the given tables of Seebeck coefficients and conductivities by 4% or less, with a coefficient's size taken as at least 86 μV/K and at most 500. Any that it changes by over 5%, or doesn't give, is null, as is an axis's coefficient wherever its conductivity is. So is any mass or power factor that rests on one, or itself changes by over 10%, or whose best doping isn't settled.", "The undoped crystal's own electrons and holes change the coefficient by 10 μV/K or more up to 10¹⁸ per cm³ at 900 K, and the second set's often at heavier doping and lower temperature too. Those values hang on the gap, and on giving electrons and holes the same relaxation time.", "The undoped values hang on the gap, and the coefficient above all on the assumption that electrons and holes have the same relaxation time. At 600 K they hold only for a perfect crystal, since a real one's defects can outnumber so few carriers. At 300 K so few carriers cross the gap that they aren't given.", "A Seebeck coefficient is also null where the Fermi level would lie over 0.5 eV beyond the gap, which wasn't calculated.", "The remaining notes are on the crystal's structure and ground state.", "In r²SCAN+rVV10, a gap as narrow as this crystal's is often half the real one, or less."]}, "run_times": {"this_property": ["r²SCAN single point, 2 runs (12 atoms): 8 s (36 k-points) and 15 s (96 k-points) on 4 vCPUs.", "r²SCAN single point with band energies, 2 runs (12 atoms, 64 k-points): 14 s (bands at 10 k-points) and 2.0 min (bands at 39 k-points) on 4 vCPUs.", "r²SCAN+SOC single point with band energies, 9 runs (12 atoms, 48 k-points): from 21 s (bands at 26 k-points) to 1.8 min (bands at 83 k-points) on 16 vCPUs, summing to 9.5 min.", "Gaussian-process model of a hybrid's correction to the bands, 3 runs: 1 to 2 s each on 4 vCPUs (AMD EPYC), summing to 5 s.", "HSE06+SOC single point with band energies, 2 runs (12 atoms, 8 k-points, light settings): 71 s (bands at 18 k-points) and 2.5 min (bands at 12 k-points) on 32 vCPUs.", "r²SCAN+SOC single point with band energies, 2 runs (12 atoms, 48 k-points): 84 s (bands at 90 k-points) and 99 s (bands at 89 k-points) on 16 vCPUs (Intel Xeon).", "BoltzTraP2, band interpolation and Boltzmann transport, 3 runs (12 atoms, 7 bands): from 10 s (533 irreducible k-points) to 14 s (479 irreducible k-points) on 4 vCPUs (Intel Xeon), summing to 36 s.", "BoltzTraP2, band interpolation and search for valleys (12 atoms, 7 bands, 360 irreducible k-points): 8 s on 4 vCPUs (Intel Xeon).", "Together these used 5.6 vCPU-hours."]}}